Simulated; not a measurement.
{"formula": "Gd2SiO5", "space_group": "P2_1/c", "property": "infrared spectrum", "method": {"name": "PBEsol, from the harmonic vibrations at Γ and the Born charges", "program": "dft", "known_error": "In our tests of r²SCAN on 200 measured infrared and Raman lines of 41 crystals, half of the frequencies were within 1.6% and nine in ten within 7%, soft ones worst, but no intensity was compared with a measurement; none of those tests was in PBEsol."}, "notes": ["By symmetry, the optical modes are 24Ag + 24Bg, seen in Raman spectra alone; and 23Au + 22Bu, seen in infrared spectra alone.", "The lines are at their harmonic, transverse frequencies. Stability away from Γ wasn't calculated. Only some are described one by one, mostly the strongest. Intensities are areas, averaged over directions and for a mole of the formula as it's written. A relative one has the largest as 100, and is null where symmetry forbids the line. Brackets give the direction of the field that is absorbed. Only the main shares of the kinetic energy are given. A line with no motion named may still stretch bonds.", "The remaining notes are on the crystal's structure and ground state.", "The gap in r²SCAN is typically 20 to 30% too narrow, by our tests.", "r²SCAN can choose the wrong magnetic order, or give one to a crystal that really has none."], "caution": "Some of these results are doubtful; see the notes after them.", "values": {"infrared_active_lines": 45, "strongest_line_cm-1": 912, "its_intensity_km_per_mol": 729, "total_intensity_km_per_mol": 6438, "highest_polar_longitudinal_frequency_cm-1": 1025, "lines": [{"frequency_cm-1": 60, "symmetry": "Ag", "relative_intensity": null, "raman_active": true, "kinetic_energy": "Gd 69%, O 27%"}, {"frequency_cm-1": 199, "symmetry": "Bu (⊥ b)", "relative_intensity": 41, "raman_active": false, "kinetic_energy": "O 50%, Gd 44%"}, {"frequency_cm-1": 221, "symmetry": "Bu (⊥ b)", "relative_intensity": 63, "raman_active": false, "kinetic_energy": "O 58%, Gd 31%"}, {"frequency_cm-1": 222, "symmetry": "Au (∥ b)", "relative_intensity": 37, "raman_active": false, "kinetic_energy": "O 67%, Gd 20%", "motion": "stretches Gd–O"}, {"frequency_cm-1": 337, "symmetry": "Au (∥ b)", "relative_intensity": 63, "raman_active": false, "kinetic_energy": "O 94%", "motion": "stretches Gd–O"}, {"frequency_cm-1": 832, "symmetry": "Bu (⊥ b)", "relative_intensity": 95, "raman_active": false, "kinetic_energy": "O 66%, Si 34%", "motion": "stretches Si–O antisymmetrically"}, {"frequency_cm-1": 912, "symmetry": "Bu (⊥ b)", "relative_intensity": 100, "raman_active": false, "kinetic_energy": "O 66%, Si 34%", "motion": "stretches Si–O antisymmetrically"}, {"frequency_cm-1": 913, "symmetry": "Au (∥ b)", "relative_intensity": 39, "raman_active": false, "kinetic_energy": "O 66%, Si 34%", "motion": "stretches Si–O antisymmetrically"}, {"frequency_cm-1": 976, "symmetry": "Au (∥ b)", "relative_intensity": 71, "raman_active": false, "kinetic_energy": "O 59%, Si 41%", "motion": "stretches Si–O antisymmetrically"}, {"frequency_cm-1": 1006, "symmetry": "Bg", "relative_intensity": null, "raman_active": true, "kinetic_energy": "O 60%, Si 39%", "motion": "stretches Si–O antisymmetrically"}], "all_absorbing_lines_cm-1": [84, 90, 91, 105, 109, 114, 135, 156, 168, 173, 176, 180, 199, 221, 222, 245, 245, 252, 272, 276, 284, 329, 337, 337, 354, 387, 391, 424, 428, 442, 458, 461, 469, 501, 511, 539, 543, 827, 832, 844, 851, 912, 913, 976, 1005], "their_relative_intensities": [2, 0, 1, 4, 0, 11, 7, 6, 10, 1, 19, 15, 41, 63, 37, 3, 33, 4, 0, 12, 0, 2, 63, 25, 30, 3, 32, 1, 13, 14, 0, 15, 0, 13, 22, 2, 0, 18, 95, 31, 1, 100, 39, 71, 23]}, "structure": {"cell": {"a": 9.137, "b": 7.047, "c": 6.748, "beta": 107.44}, "sites": [["Gd", "4e", 0.0257, 0.1246, 0.2338], ["Gd", "4e", 0.3858, 0.1464, 0.0831], ["Si", "4e", 0.2979, 0.5867, 0.039], ["O", "4e", 0.1152, 0.637, 0.9925], ["O", "4e", 0.1165, 0.1203, 0.9479], ["O", "4e", 0.2949, 0.0695, 0.356], ["O", "4e", 0.3666, 0.0427, 0.7452], ["O", "4e", 0.404, 0.7313, 0.5494]], "relaxed_in": "r²SCAN", "starting_structure": "a calculated one from the Materials Project"}, "ground_state": {"method": "r²SCAN", "program": "dft", "energy_above_hull_meV_per_atom": 0, "magnetic_order": "antiferromagnetic", "kind_of_order_is_decided_in_this_method": false}, "notes_on_the_results": {"notes": ["Perturbation theory here doesn't take r²SCAN with spin, so the crystal was relaxed again in PBEsol. These results are for that crystal, and the structure that is given is the one from which it began. The new cell is 1.5% smaller, and its gap on the k-mesh is 3.39 eV.", "The second strongest line, at 832 cm⁻¹, is 95% as strong as the strongest, so a small error could make them change places.", "The Born charges, as means over directions and each element's atoms, are 3.94 for Gd, 3.24 for Si and −2.22 for O.", "The remaining notes are on the crystal's structure and ground state.", "The magnetic order is undecided, since the lowest states are too close to rank with confidence.", "The gap depends on the order: in r²SCAN and on the same k-points, another state, with a net moment of 3.5 μB per formula unit, has a gap that is 0.08 eV narrower."]}, "run_times": {"this_property": ["PBEsol single point (32 atoms, 24 k-points, spin-polarised): 97 s on 4 vCPUs (AMD EPYC).", "PBEsol single point (32 atoms, 96 k-points, spin-polarised): 55 s on 16 vCPUs (AMD EPYC).", "PBEsol relaxation (32 atoms, 24 k-points, spin-polarised, 9 steps): 3.3 min on 16 vCPUs (Intel Xeon).", "PBEsol single point with band energies, 2 runs (32 atoms, 96 k-points, spin-polarised): 2.0 min (bands at 31 k-points) and 5.6 min (bands at 85 k-points) on 16 vCPUs.", "PBEsol DFPT Γ-point phonons, permittivity and Born charges with their ground state (32 atoms, 24 k-points, 96-point k-mesh for the field's response in a reduced basis, spin-polarised): 92 min on 16 vCPUs (Intel Xeon).", "Together these used 28 vCPU-hours."]}}